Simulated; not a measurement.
{"formula": "Pd2Pt4Bi", "space_group": "C2/m", "property": "plasma frequency and Fermi velocity", "method": {"name": "r²SCAN", "program": "The DFT code and BoltzTraP2 26.3.1", "known_error": "In our tests on 28 metals, its plasma frequencies missed the measured ones by 13% in the median and were mostly too high, most of all in the magnets Fe and FeSn, at 1.7 and 2.6 times the measured."}, "notes": ["BoltzTraP2 interpolated the bands from 3701 irreducible k-points. The sums over the Fermi surface are at 300 K, without spin–orbit coupling. The plasma frequency is Drude's, unscreened. All electrons are taken to have one mean free path λ, which isn't calculated. Correlations that make electrons heavier are left out."], "structure": {"cell": {"a": 8.6, "b": 4.108, "c": 6.63, "beta": 100.71}, "sites": [["Pd", "4i", 0.2877, 0, 0.8572], ["Pt", "4i", 0.1444, 0, 0.4365], ["Pt", "4i", 0.4273, 0, 0.301], ["Bi", "2a", 0, 0, 0]], "relaxed_in": "r²SCAN", "starting_structure": "a calculated one from the Alexandria database"}, "values": {"plasma_frequency_eV": 3.73, "rms_fermi_velocity_1e5_m_per_s": 3.24, "resistivity_times_mean_free_path_1e-16_ohm_m2": 12.9, "lowest_plasma_frequency_eV": 3.24, "highest_plasma_frequency_eV": 4.14, "resistivity_times_mean_free_path_along_best_axis_1e-16_ohm_m2": 10.2, "resistivity_times_mean_free_path_along_worst_axis_1e-16_ohm_m2": 17.1}, "ground_state": {"method": "r²SCAN", "program": "dft", "energy_above_hull_meV_per_atom": 47, "magnetic_order": "none"}, "notes_on_the_results": {"notes": ["The plasma frequency is 4.14 eV along b, 3.75 at 5° from [10−1] and 3.24 at 20° from [101], with a root mean square of 3.73. On their own k-mesh, these sums have 0.83 states per eV and atom at the Fermi level.", "The resistivity times λ is 10.2 × 10⁻¹⁶ Ω m² along b, 13.3 at 5° from [10−1] and 17.1 at 20° from [101], with a harmonic mean of 12.9."]}, "run_times": {"this_property": ["r²SCAN single point with band energies, 9 runs (7 atoms, 400 k-points): from 11 s (bands at 205 k-points) to 24 s (bands at 1,326 k-points) on 16 vCPUs (AMD EPYC), summing to 2.6 min.", "BoltzTraP2, band interpolation and Boltzmann transport, 3 runs (7 atoms): from 4 s (5 bands, 205 irreducible k-points) to 10 s (6 bands, 1,326 irreducible k-points) on 4 vCPUs (AMD EPYC), summing to 19 s.", "BoltzTraP2, band interpolation and Boltzmann transport (7 atoms, 6 bands, 3,701 irreducible k-points): 34 s on 32 vCPUs (Intel Xeon).", "Together these used 61 vCPU-minutes."]}}